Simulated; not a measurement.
{"what": "Modifying a surface, as before an etch: O replaced by 2 Cl, on bare rutile SnO₂(110)", "coverage": "6 exchanges in the cell, which is 4.7 per nm², or 1 for each (1×1) cell of the unreconstructed face", "series": "The coverage changes, through 1, 2, 3, 4, 6 and 9 in the cell.", "method": "Plane-wave PAW DFT in our DFT code, with a smooth cutoff centred on 570 eV, a Γ-centred 2×2 mesh, a dipole correction, and Gaussian smearing of 0.02 eV, extrapolated to zero. Slabs and gases were relaxed in r²SCAN+rVV10. RPBE, rev-vdW-DF2 and HSE06 are single points on the r²SCAN+rVV10 structures and lattice, and of those only rev-vdW-DF2 has dispersion. The cell keeps the untreated lattice, so a modified layer can be strained. Energies have no zero-point, thermal or spin–orbit terms, and none is a barrier. Each slab's energy had a search for lower electronic states, spin-polarised ones included (a lighter one in HSE06). Each gas is the lowest of a few shapes, in each functional's own lowest spin, which needn't be the measured ground state.", "starting_surface": "Sn₄₈O₉₆, over 128.8 Å². The slab was cut from the bulk crystal, with 4 trilayers, of which the lowest 2 are held. Its back is bare and relaxed. Binding on this face changes with the number of layers. On the bare slab, split water is bound about 0.1 eV (6%) more weakly than with five or six.", "search": "Basin hopping with short anneals, on the learned potentials PET-MAD-XS and PET-MAD-S (1.6), which have no spin, tried 24,051 structures, with the added atoms on the surface, in its bonds and beneath it. The lowest structures from other starting surfaces, at a lower coverage (repeated at other sites), at a neighbouring coverage (after a further search) and with other added elements were also tried here, first on a learned potential. The surface's own atoms could move, but none was added or lost beyond the exchange, which fixes only the net composition. A structure didn't count if a molecule had come off, if two like added atoms had bonded, if one lay among the held atoms, or if it stood over 6 Å above the starting top. DFT calculated 16 of them and relaxed 2, with PET-MAD-S choosing the optimiser's steps. The lowest in this cell needn't be the real surface's form, nor one that it can reach.", "known_errors": "This surface's values haven't been checked against measurements. On elemental metals, r²SCAN+rVV10 overbound 14 measured adatoms by a mean 12% of their bonds (0.41 eV), and RPBE erred by 5%. Against nine measured enthalpies of reactions among main-group gases, the bare electronic energies were off by a mean 2% (0.16 eV) in r²SCAN+rVV10, 8% in RPBE, 5% in rev-vdW-DF2 and 2% in HSE06. Against four of tungsten's fluorides, which also lack spin–orbit coupling, r²SCAN+rVV10 overbound by a mean 7% (0.9 eV). Removal energies haven't been checked against measurements, and aren't etch rates. They can jump by several eV between coverages, with how well the hole heals. Of about 1,600 whose remaining atoms another calculation also reached, a fifth were over 10% lower with the rest in its lowest known form. RPBE's removal energies can be far below the others'. In one test each on Si, TiN and HfO₂, relaxing the slabs in RPBE at its own volume raised them by 1, 5 and 19% (up to 0.65 eV), which closed under a fifth of that difference. A second search, twice as hard and from another seed, ended over 0.05 eV a cell above or below the first in 3 of 78 plain overlayers, and in 33 of 76 rebuilt layers. Those 33 differed by a median 3% of the mean reaction energy (0.04 eV), and four by over 10%. On the same structures and one k-point, VASP differed from our DFT code by a mean 0.7% in both 173 reaction energies (0.01 eV) and 100 removal energies (0.03 eV).", "doubts": ["Some of these results are doubtful; see the notes after them."], "lowest_structure_in_r²SCAN+rVV10": "The added atoms lie on the surface, and break none of its back bonds.", "reaction_energies_eV (negative is downhill)": [{"reaction": "O(surface) + 2 HCl(g) → 2 Cl(surface) + H₂O(g)", "mean_from_the_starting_surface": {"r²SCAN+rVV10": -1.77, "RPBE": -0.72, "rev-vdW-DF2": -1.5, "HSE06": -1.42}, "methods_on_its_sign": "they agree", "mean_from_4_to_6_in_the_cell": {"r²SCAN+rVV10": -1.14, "RPBE": 0.07, "rev-vdW-DF2": -0.92, "HSE06": -0.75}}, {"reaction": "O(surface) + Cl₂(g) → 2 Cl(surface) + 1/2 O₂(g)", "mean_from_the_starting_surface": {"r²SCAN+rVV10": -1.21, "RPBE": -0.17, "rev-vdW-DF2": -0.8, "HSE06": -0.76}, "methods_on_its_sign": "they agree"}], "taking_off_an_atom": {"about": "The energy to take one atom of the surface into the gas, alone or with ligands from within 5 Å. PET-MAD-S ranked up to 12 unlike atoms that have enough within that reach, mostly with only their own and the nearest others, and DFT relaxed what the easiest of those left behind. That had no further search, so each value is an upper bound on its reaction's energy in this cell. A lone atom was taken from a modified site. Bonds and moves are net changes, since a like atom can drop into the hole. Only these products were tried.", "from_this_surface": [{"leaves_as": "SnCl₄(g)", "its_unpaired_electrons_in_r²SCAN+rVV10": 0, "energy_eV": {"r²SCAN+rVV10": 4.56, "RPBE": 0.06, "rev-vdW-DF2": 3.39, "HSE06": 2.74}, "methods_on_the_sign": "they agree", "bonds_cut": {"Sn–Cl": 4, "Sn–O": 4}, "its_ligands": "It had 2 of its 4 ligands, and took 2 from other atoms.", "atoms_tried": 2, "largest_move_of_the_rest_Å": 0.33}]}, "the_modified_layer": {"about": "All in r²SCAN+rVV10, as means over each group. For the surface's own atoms, two numbers are the values before and after the modification. Bonds are judged by distance. A back bond joins two of the starting surface's atoms, other than H and terminal groups, and counts as broken once it's 25% longer or another atom has gone into it. ICOHP (more negative for a stronger covalent bond, and not a bond energy) and the bond order ICOBI come from our DFT code's own, still provisional projection, and compare only between bonds of the same elements. Bader's charges are left out where their basins are in doubt. Löwdin's depend on the projection, and show only trends.", "added_atoms": [{"atoms": "6 Cl, bonded to 1 Sn", "height_over_those_Å": 2.34, "Bader_charge_e": -0.57, "Löwdin_charge_e": -0.33, "Cl–Sn": {"length_Å": 2.34, "ICOHP_eV": -5.67, "ICOBI": 0.76}}, {"atoms": "6 Cl, bonded to 2 Sn", "height_over_those_Å": 1.88, "Bader_charge_e": -0.54, "Löwdin_charge_e": -0.15, "Cl–Sn": {"length_Å": 2.466, "ICOHP_eV": -3.86, "ICOBI": 0.49}}], "lowest_and_highest_added_atom_over_the_starting_top_Å": [0.47, 0.95], "mean_distance_to_the_nearest_like_added_atom_Å": {"Cl": 3.2}, "the_surface's_atoms": [{"atoms": "6 Sn, bonded to 1 Cl of the added atoms", "rise_Å": 0.18, "Bader_charge_e": [2.53, 2.52], "change_of_Löwdin_charge_e": -0.16, "back_bonds_an_atom": {"before": 5.0, "kept": 5.0}, "kept_back_bonds": {"to": "O", "length_Å": [2.035, 2.086], "ICOHP_eV": [-5.0, -4.36], "ICOBI": [0.572, 0.458]}}, {"atoms": "6 Sn, bonded to 2 Cl of the added atoms", "rise_Å": -0.25, "Bader_charge_e": [2.57, 2.5], "change_of_Löwdin_charge_e": -0.15, "back_bonds_an_atom": {"before": 6.0, "kept": 4.0, "lost_in_the_exchange": 2.0}, "kept_back_bonds": {"to": "O", "length_Å": [2.136, 2.021], "ICOHP_eV": [-3.87, -4.99], "ICOBI": [0.403, 0.524]}}], "broken_back_bonds_in_the_cell": 0}, "levels_eV": {"about": "The edges are the highest filled and lowest empty levels on the mesh, from the vacuum over the top face. The whole slab's are often states of its untreated back, so the upper half's take only levels with a third or more of their weight above about the starting slab's middle, and can jump by 1 eV or more as a level crosses that share. They are a thin slab's, which may be surface states, and aren't the bulk's ionisation energy or electron affinity.", "edges": {"r²SCAN+rVV10": {"before": {"whole_slab": [-7.85, -6.41], "upper_half": [-7.85, -6.41]}, "after": "little or no gap, with the Fermi level at -6.61"}, "HSE06": {"before": {"whole_slab": [-8.66, -6.23], "upper_half": [-8.66, -6.23]}, "after": {"whole_slab": [-7.24, -6.42], "upper_half": [-7.24, -5.61]}}}, "rise_of_the_vacuum_level_over_the_held_atoms'_potential": {"r²SCAN+rVV10": 0.29, "RPBE": 0.11, "rev-vdW-DF2": -0.17, "HSE06": 0.32}}, "other_structures": {"others_that_r²SCAN+rVV10_relaxed_to_within_0.01_to_0.2_eV_a_cell": 0, "some_with_other_sites_or_bonds (which needn't be the next lowest)": [{"r²SCAN+rVV10_energy_above_this_one_eV_a_cell": 1.55, "added_atoms": "8 Cl bonded to 2 Sn; 4 Cl bonded to 1 Sn. Broken bonds of the surface's own: 3."}]}, "structure": {"about": "Relaxed in r²SCAN+rVV10, in Cartesian Å, and without its 102 deepest atoms.", "cell": [[11.709, 0.0, 0.0], [4.018, 10.997, 0.0], [0.0, 0.0, 32.0]], "added": ["Cl 9.78 2.75 15.83", "Cl 3.32 6.42 15.83", "Cl 12.40 4.58 15.83", "Cl 5.94 8.25 15.83", "Cl 7.16 0.92 15.83", "Cl 8.56 10.08 15.83", "Cl 2.62 1.83 15.35", "Cl 11.71 0.00 15.35", "Cl 5.24 3.67 15.35", "Cl 10.48 7.33 15.35", "Cl 7.86 5.50 15.35", "Cl 13.10 9.16 15.35"], "others": ["Sn 9.78 2.75 13.49", "Sn 12.40 4.58 13.49", "Sn 3.32 6.42 13.49", "Sn 5.94 8.25 13.49", "Sn 8.56 10.08 13.49", "Sn 7.16 0.92 13.49", "Sn 1.31 0.92 13.47", "Sn 3.93 2.75 13.47", "Sn 6.55 4.58 13.47", "Sn 9.17 6.42 13.47", "Sn 11.79 8.25 13.47", "Sn 14.41 10.08 13.47", "O 11.86 2.57 13.37", "O 2.77 4.41 13.37", "O 5.39 6.24 13.37", "O 8.01 8.07 13.37", "O 10.63 9.91 13.37", "O 9.24 0.74 13.37", "O 10.33 4.76 13.37", "O 12.95 6.59 13.37", "O 7.71 2.92 13.37", "O 6.49 10.26 13.37", "O 5.09 1.09 13.37", "O 3.86 8.42 13.37", "O 11.71 0.00 12.24", "O 2.62 1.83 12.24", "O 5.24 3.67 12.24", "O 7.86 5.50 12.24", "O 10.48 7.33 12.24", "O 13.10 9.16 12.24", "O 9.78 2.75 11.40", "O 12.40 4.58 11.40", "O 3.32 6.42 11.40", "O 5.94 8.25 11.40", "O 8.56 10.08 11.40", "O 7.16 0.92 11.40"]}, "notes_on_the_results": {"doubts": ["It has little or no gap in r²SCAN+rVV10, and the mesh was chosen for a slab with one."]}, "run_times": ["r²SCAN+rVV10 relaxation of the starting surface in our DFT code, with other functionals' single points (144 atoms): 1,096 s on 16 vCPUs (AMD EPYC).", "r²SCAN+rVV10 relaxations of a gas in our DFT code, with other functionals' single points, 5 runs (2 to 5 atoms): 63 to 800 s each on 8 vCPUs (AMD EPYC).", "relaxations with the treatment undone, on the learned potential PET-MAD-S (1.6): 109 s on 16 vCPUs (Intel Xeon).", "HSE06 single points in our DFT code, from r²SCAN+rVV10's states, 2 runs (144 to 150 atoms): 2,772 to 3,326 s each on 32 vCPUs (AMD EPYC 9755, Intel Xeon).", "basin hopping on the learned potentials PET-MAD-XS and PET-MAD-S (1.6), 3 runs (150 atoms): 6,153 to 6,370 s each on 16 vCPUs (AMD EPYC).", "r²SCAN+rVV10 relaxations of a coverage's candidates in our DFT code, with other functionals' single points (150 atoms): 9,089 s on 16 vCPUs (Intel Xeon).", "relaxations with a learned potential, and not DFT, 3 runs (150 atoms): 1 to 2 s each on one shared H100.", "r²SCAN+rVV10 relaxations of the surfaces that products leave behind, in our DFT code, with other functionals' single points (145 atoms): 1,035 s on 16 vCPUs (Intel Xeon)."]}